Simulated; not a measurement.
{"about": "The threshold displacement energy is the least kinetic energy that one atom of a crystal has to be given for a defect to be left behind. It decides which ions and electrons damage the crystal in plasma etching, ion implantation and electron microscopy, and it depends strongly on the direction of the kick.", "case": "Si, bonded to 4 Ge, in SiGe (zinc blende structure), kicked in one direction (random direction 6, along [1 1 0.17], 28° from pointing at a bonded neighbour)", "series": ["Displacing Si, bonded to 4 Ge, in SiGe (zinc blende structure), as the kick's direction (indexed in cubic axes) changes", "Displacing an atom A, bonded to 4 X, in crystals AX of the zinc blende structure, with the kick's direction fixed (random direction 6, along [1 1 0.17], 28° from pointing at a bonded neighbour), as the crystal changes"], "method": "Born–Oppenheimer molecular dynamics in r²SCAN, in VASP (plane waves to 300 eV, the PAW files Si, Ge, one mean-value k-point, no spin, and Gaussian smearing of 0.1 eV), in a cell of 144 atoms at the lattice constants of r²SCAN. One atom of the relaxed crystal is given the kick, and our own velocity Verlet integrator moves the atoms on VASP's forces. Friction on the half of the atoms that lie farthest from the kick stands in for the rest of the crystal. A trajectory ends once every atom is back on a site of its own element, though not necessarily its first one, or once the damage has stopped changing. What is left is then relaxed, and counts as damage if an atom is still out of place and the cell lies over 0.5 eV above the perfect one. The kick is raised in strides of 20%, or more while no atom gets far, and the first stride that leaves damage is halved. Where an atom first went over 1.8 bonds and came back, at under two thirds of the threshold, the kicks 9.5% on either side are tried too. This ordered crystal stands in for the alloy in chips, which is random.", "limits": "The nuclei are classical and start at rest, with no thermal or zero-point motion, which would blur the threshold. The electrons stay in their lowest state without spin, so excited states and doping play no part. The cell as a whole is neutral, though a vacancy and an interstitial in it can take opposite charges. Damage counts as lasting if it's still there at the end, however small the barrier to its healing, so much of it may not survive at room temperature. A stronger kick doesn't always leave more damage, and a narrow window of damage can be missed between the kicks that were tried, or below them.", "tests_of_the_method": "The cell's size, the friction and the rules for ending a trajectory were tested without DFT, on 180 thresholds in eight classical models of Si, diamond, SiC, GaN, CdTe, quartz and MgO, against longer runs in cells of about 4,000 atoms with no friction, and with the damage relaxed in both. Of the thresholds for any damage, 60% were the same and 86% within 20%, but 8% differed by over a factor of 1.5, and those for a vacancy and an interstitial did about as well. In the same models a search in steps of 9.5% found a lower window of damage in a tenth of the cases, a median 30% lower. The PAW files' errors at short range are from two free atoms' energy in r²SCAN, in VASP at 400 eV, less that with all electrons, in PySCF. Of 24 relaxed vacancy–interstitial pairs that were drawn at random (in Al2O3, AlN, GaAs, Ge, MgO, Si3N4, SiC, SiGe, SiO2), and run for 0.5 ps at about 250 K, 24 lasted. ", "lab_check": "In tetrahedral semiconductors this method passed its check against measurements. It sets r²SCAN's least threshold for a vacancy and an interstitial, over 10 to 16 directions, against one study's least threshold for each atom, as measured by irradiation with electrons: Si in Si, 10.4 against 12.9 eV (−19%, Loferski and Rappaport, Phys. Rev. 111, 432 (1958)); Ge in Ge, 9.52 against 14.5 eV (−34%, Loferski and Rappaport, Phys. Rev. 111, 432 (1958)); C in diamond, 31.1 against 35 eV (−11%, Phys. Rev. B 14, 3690 (1976)); C in SiC (3C), 18 against 21 eV (−14%, Limoge, C. R. Physique 9, 370 (2008)); As in GaAs, 10.4 against 10 eV (+4%, Barry et al., IEEE Trans. Nucl. Sci. 37, 1726 (1990)); P in InP, 10.4 against 8 eV (+30%, Massarani and Bourgoin, Phys. Rev. B 34, 2470 (1986)); Ga in GaN, 23.7 against 19 eV (+25%, IEEE Trans. Nucl. Sci. (2002)). The median error is 19%, against a pass mark of 25%. Of the 13 pairs whose measured values differ by a factor of 1.5 or more, 11 are in the right order, against a mark of 80%, and the error in their log ratios is 32% of those ratios' size, against a mark of 50%. Our rule for an empty site was changed after InP's first results had been seen. That is 7 of the 14 atoms that were planned, and the rest were left out for their cost and their little use in chips. Indium in InP wasn't among them, as its two measurements disagree (3 to 4 eV, and 6.7), but our 10.4 eV is at least 55% over both, and with 6.7 the pairs' order would just miss its mark. Our damage may be among any element and has to last only a picosecond or less, whereas a measurement is put down to one element, and sees only defects that last far longer.", "crystal_in_r²SCAN": {"name": "SiGe (zinc blende structure)", "axes_in_which_directions_are_indexed_Å": {"a": [5.553, 0.0, 0.0], "b": [0.0, 5.553, 0.0], "c": [0.0, 0.0, 5.553]}, "volume_per_atom_Å³": 21.41, "masses_Da": {"Si": 28.08, "Ge": 72.63}, "shortest_distance_between_the_supercell's_images_Å": 16.2, "the_struck_atom's_bonds_Å": {"Ge": [2.4, 2.4, 2.4, 2.4]}, "the_struck_atom's_Bader_charge": 0.37, "mean_Bader_charges": {"Si": 0.37, "Ge": -0.37}}, "direction": {"name": "random direction 6, along [1 1 0.17], 28° from pointing at a bonded neighbour", "unit_vector": [0.7, 0.704, 0.12], "atoms_near_its_line": [{"element": "Ge", "ahead_Å": 2.12, "aside_Å": 1.14}, {"element": "Si", "ahead_Å": 3.9, "aside_Å": 0.47}]}, "threshold_displacement_energy_in_r²SCAN": {"for_any_lasting_damage": {"eV": 21.6, "between_eV": [20.6, 22.6]}, "for_a_vacancy_and_an_interstitial": {"eV": 37.4, "between_eV": [35.7, 39.1]}, "about": "Each is the middle of the two kicks that it lies between. The second needs an empty site: one that is left over when as many sites as possible are each given an atom of their own, within 0.8 of their shortest bond, or 0.65 for an atom of another element that has a nearer site. The second is usually sought up to three times the first, or 153 eV. The first also counts switched bonds and swapped atoms, if they cost over 0.5 eV. Either counts damage among any of the crystal's elements, and not only the struck one."}, "kicks_tried_in_r²SCAN": [{"kick_eV": 6.91, "outcome": "no damage: the crystal healed", "farthest_move_of_the_struck_atom_Å": 1.71, "most_kinetic_energy_of_another_atom_eV": 2.0, "fs": 177, "steps": 47, "drift_in_energy_as_percent_of_the_kick": -0.3}, {"kick_eV": 8.29, "outcome": "no damage: the crystal healed", "farthest_move_of_the_struck_atom_Å": 2.22, "most_kinetic_energy_of_another_atom_eV": 2.4, "fs": 223, "steps": 62, "drift_in_energy_as_percent_of_the_kick": -0.2}, {"kick_eV": 9.95, "outcome": "no damage: the crystal healed", "farthest_move_of_the_struck_atom_Å": 2.48, "most_kinetic_energy_of_another_atom_eV": 2.8, "fs": 255, "steps": 72, "drift_in_energy_as_percent_of_the_kick": 0.1}, {"kick_eV": 11.9, "outcome": "no damage: the crystal healed", "farthest_move_of_the_struck_atom_Å": 2.7, "most_kinetic_energy_of_another_atom_eV": 3.3, "fs": 261, "steps": 78, "drift_in_energy_as_percent_of_the_kick": 0.2}, {"kick_eV": 14.3, "outcome": "no damage: the crystal healed", "farthest_move_of_the_struck_atom_Å": 2.97, "most_kinetic_energy_of_another_atom_eV": 3.8, "fs": 269, "steps": 86, "drift_in_energy_as_percent_of_the_kick": -0.1}, {"kick_eV": 17.2, "outcome": "no damage: the crystal healed", "farthest_move_of_the_struck_atom_Å": 3.43, "most_kinetic_energy_of_another_atom_eV": 4.5, "fs": 284, "steps": 86, "drift_in_energy_as_percent_of_the_kick": -0.1}, {"kick_eV": 20.6, "outcome": "not counted as damage, for its low energy, though 1 Ge and 1 Si stayed out of place", "farthest_move_of_the_struck_atom_Å": 5.28, "most_kinetic_energy_of_another_atom_eV": 5.1, "stored_energy_eV": -0.07, "fs": 1160, "steps": 291, "drift_in_energy_as_percent_of_the_kick": 0.5}, {"kick_eV": 22.6, "outcome": "damage with no empty site (atoms between sites or sharing one: 1 Ge and 1 Si; atoms on another element's site: 1 Ge and 1 Si)", "farthest_move_of_the_struck_atom_Å": 5.42, "most_kinetic_energy_of_another_atom_eV": 5.5, "stored_energy_eV": 2.96, "fs": 1179, "steps": 286, "drift_in_energy_as_percent_of_the_kick": 0.0}, {"kick_eV": 24.8, "outcome": "damage with no empty site (atoms between sites or sharing one: 2 Si; atoms on another element's site: 1 Ge)", "farthest_move_of_the_struck_atom_Å": 5.81, "most_kinetic_energy_of_another_atom_eV": 5.8, "stored_energy_eV": 2.87, "fs": 1045, "steps": 288, "drift_in_energy_as_percent_of_the_kick": 0.1}, {"kick_eV": 29.7, "outcome": "not counted as damage, for its low energy, though 1 Ge and 1 Si stayed out of place", "farthest_move_of_the_struck_atom_Å": 5.84, "most_kinetic_energy_of_another_atom_eV": 6.5, "stored_energy_eV": -0.07, "fs": 1067, "steps": 298, "drift_in_energy_as_percent_of_the_kick": 0.4}, {"kick_eV": 35.7, "outcome": "damage with no empty site (atoms between sites or sharing one: 1 Ge and 1 Si; atoms on another element's site: 1 Ge and 1 Si)", "farthest_move_of_the_struck_atom_Å": 5.94, "most_kinetic_energy_of_another_atom_eV": 7.3, "stored_energy_eV": 2.97, "fs": 1113, "steps": 296, "drift_in_energy_as_percent_of_the_kick": -0.2}, {"kick_eV": 39.1, "outcome": "damage (empty sites: 1 Si; atoms between sites or sharing one: 1 Si; atoms on another element's site: 1 Ge and 1 Si)", "farthest_move_of_the_struck_atom_Å": 7.72, "most_kinetic_energy_of_another_atom_eV": 7.6, "stored_energy_eV": 6.9, "fs": 1321, "steps": 333, "drift_in_energy_as_percent_of_the_kick": -0.4}, {"kick_eV": 42.8, "outcome": "damage (empty sites: 1 Si; atoms between sites or sharing one: 1 Ge; atoms on another element's site: 1 Ge and 2 Si)", "farthest_move_of_the_struck_atom_Å": 7.28, "most_kinetic_energy_of_another_atom_eV": 8.3, "stored_energy_eV": 7.15, "fs": 1197, "steps": 335, "drift_in_energy_as_percent_of_the_kick": -0.4}], "course_of_the_weakest_damaging_kick_in_r²SCAN": {"kick_eV": 22.6, "columns": ["fs", "the struck atom's distance from its site, Å", "its kinetic energy, eV", "the cell's potential energy, eV"], "rows": [[3.64, 0.45, 21.03, 1.56], [5.53, 0.67, 18.71, 3.83], [7.56, 0.89, 15.21, 7.13], [11.11, 1.21, 10.35, 10.46], [16.4, 1.57, 11.71, 5.74], [25.16, 2.18, 10.92, 6.29], [37.47, 3.02, 8.39, 9.16], [55.13, 4.06, 4.35, 12.22], [82.22, 5.35, 1.45, 16.7], [123.35, 4.87, 0.34, 17.46], [187.0, 5.04, 0.41, 14.02], [277.47, 4.92, 0.16, 12.71], [415.27, 4.96, 0.05, 12.54], [622.54, 4.31, 0.48, 9.21], [931.57, 4.26, 0.2, 8.76]], "highest_potential_energy": {"eV": 17.65, "as_percent_of_the_kick": 78, "fs": 143.2, "the_struck_atom's_distance_from_its_site_Å": 4.78}, "most_kinetic_energy_of_another_atom": {"element": "Ge", "eV": 5.46, "fs": 20.1}, "closest_approaches_Å": {"Ge–Ge": 2.15, "Ge–Si": 1.62, "Si–Si": 2.06}, "error_of_the_PAW_files_for_two_free_atoms_that_close_as_percent_of_the_kick": {"Ge–Ge": 0.0, "Ge–Si": 0.5}}, "what_it_leaves_in_r²SCAN": {"kick_eV": 22.6, "the_struck_atom_ends": "between sites, 4.4 Å from its start", "empty_sites": [], "atoms_out_of_place": 4, "those_atoms": [{"atom": "the struck Si (number 0)", "moved_Å": 4.41, "nearest_site": "Ge", "from_that_site_Å": 1.23, "neighbours_Å": [["Ge", 2.28], ["Si", 2.37], ["Si", 2.37], ["Ge", 2.55]]}, {"atom": "another Si (number 50)", "moved_Å": 2.46, "nearest_site": "Ge", "from_that_site_Å": 0.21, "neighbours_Å": [["Si", 2.33], ["Si", 2.39], ["Ge", 2.41], ["Ge", 2.43]]}, {"atom": "another Ge (number 59)", "moved_Å": 2.34, "nearest_site": "Si", "from_that_site_Å": 0.07, "neighbours_Å": [["Si", 2.41], ["Ge", 2.44], ["Ge", 2.46], ["Ge", 2.46]]}, {"atom": "another Ge (number 29)", "moved_Å": 1.97, "nearest_site": "Si", "from_that_site_Å": 1.26, "neighbours_Å": [["Si", 2.28], ["Si", 2.43], ["Ge", 2.48], ["Si", 2.52]]}], "atoms_that_took_a_like_atom's_site": 0, "stored_energy_eV": 2.96, "stored_as_percent_of_the_kick": 13}, "what_the_weakest_kick_that_empties_a_site_leaves_in_r²SCAN": {"kick_eV": 39.1, "the_struck_atom_ends": "on another site of its own element, 6.8 Å from its start", "empty_sites": [{"element": "Si", "from_the_struck_atom's_site_Å": 0.0}], "atoms_out_of_place": 3, "those_atoms": [{"atom": "another Si (number 140)", "moved_Å": 4.63, "nearest_site": "Si", "from_that_site_Å": 2.38, "from_the_nearest_empty_site_or_its_periodic_image_Å": 8.19, "neighbours_Å": [["Si", 2.46], ["Si", 2.46], ["Si", 2.48], ["Si", 2.5], ["Ge", 2.83], ["Ge", 2.85], ["Ge", 2.85], ["Ge", 2.88]]}, {"atom": "another Si (number 50)", "moved_Å": 2.68, "nearest_site": "Ge", "from_that_site_Å": 0.42, "from_the_nearest_empty_site_or_its_periodic_image_Å": 2.03, "neighbours_Å": [["Si", 2.34], ["Si", 2.4], ["Ge", 2.47]]}, {"atom": "another Ge (number 59)", "moved_Å": 2.2, "nearest_site": "Si", "from_that_site_Å": 0.22, "from_the_nearest_empty_site_or_its_periodic_image_Å": 3.71, "neighbours_Å": [["Ge", 2.46], ["Ge", 2.46], ["Si", 2.47], ["Ge", 2.49]]}], "atoms_that_took_a_like_atom's_site": 1, "stored_energy_eV": 6.9, "stored_as_percent_of_the_kick": 18}, "energies_by_method": {"about": "Single points in VASP, without spin, on the r²SCAN structures from the kick of 22.6 eV, each less the perfect cell's energy in the same method. They show how far the methods agree on the energies behind the threshold, and aren't thresholds themselves.", "potential_energy_of_its_highest_frame": {"r²SCAN": {"eV": 17.65}, "PBEsol": {"eV": 14.67, "percent_over_r²SCAN": -16.9}, "RPBE": {"eV": 15.28, "percent_over_r²SCAN": -13.4}, "HSE06": {"eV": 18.03, "percent_over_r²SCAN": 2.2}, "with_other_settings": {"r²SCAN on four k-points": {"eV": 17.59, "percent_over_r²SCAN": -0.3}}, "the_methods_agree_on_its_sign": true}, "energy_stored_in_the_relaxed_damage": {"r²SCAN": {"eV": 2.96}, "PBEsol": {"eV": 2.5, "percent_over_r²SCAN": -15.6}, "RPBE": {"eV": 2.6, "percent_over_r²SCAN": -12.1}, "HSE06": {"eV": 2.97, "percent_over_r²SCAN": 0.3}, "with_other_settings": {"r²SCAN on four k-points": {"eV": 2.88, "percent_over_r²SCAN": -2.6}}, "the_methods_agree_on_its_sign": true}, "spin": "In r²SCAN, a start from parallel moments on the atoms around the damage finds no lower state with spin."}, "projectiles_from_r²SCAN's_threshold_for_any_damage": {"about": "The least energy with which each could hand a free atom of this element 21.6 eV, in one head-on collision. These aren't a real ion's thresholds: it loses energy on its way in and pushes on several atoms at once, but in a compound can hand on more by way of another element's atom.", "ions_eV": {"H": 161.0, "He": 49.5, "B": 26.9, "F": 22.4, "Ar": 22.3, "As": 27.2, "Xe": 37.2}, "electron_keV": 226.0}, "doubts": ["Some of these results are doubtful; see the notes after them."], "structures": {"about": "Lengths are in Å, positions are Cartesian, and atoms are counted from 0.", "primitive_cell": {"symbols": ["Si", "Ge"], "cell": [[0.0, 2.7765, 2.7765], [2.7765, 0.0, 2.7765], [2.7765, 2.7765, 0.0]], "positions": [[5.5531, 2.7765, 2.7765], [1.3883, 1.3883, 1.3883]]}, "struck_atom_of_the_primitive_cell": 0, "supercell_in_primitive_vectors": [[-5, 2, 2], [-2, 5, -1], [2, 1, -5]], "struck_atom_of_the_supercell": {"number": 0, "starts_at": [19.436, -8.33, 0.0]}, "supercell_after_the_kick_of_22.6_eV": {"symbols": ["Si", "Ge", "Si", "Ge", "Si", "Ge", "Si", "Ge", "Si", "Ge", "Si", "Ge", "Si", "Ge", "Si", "Ge", "Si", "Ge", "Si", "Ge", "Si", "Ge", "Si", "Ge", "Si", "Ge", "Si", "Ge", "Si", "Ge", "Si", "Ge", "Si", "Ge", "Si", "Ge", "Si", "Ge", "Si", "Ge", "Si", "Ge", "Si", "Ge", "Si", "Ge", "Si", "Ge", "Si", "Ge", "Si", "Ge", "Si", "Ge", "Si", "Ge", "Si", "Ge", "Si", "Ge", "Si", "Ge", "Si", "Ge", "Si", "Ge", "Si", "Ge", "Si", "Ge", "Si", "Ge", "Si", "Ge", "Si", "Ge", "Si", "Ge", "Si", "Ge", "Si", "Ge", "Si", "Ge", "Si", "Ge", "Si", "Ge", "Si", "Ge", "Si", "Ge", "Si", "Ge", "Si", "Ge", "Si", "Ge", "Si", "Ge", "Si", "Ge", "Si", "Ge", "Si", "Ge", "Si", "Ge", "Si", "Ge", "Si", "Ge", "Si", "Ge", "Si", "Ge", "Si", "Ge", "Si", "Ge", "Si", "Ge", "Si", "Ge", "Si", "Ge", "Si", "Ge", "Si", "Ge", "Si", "Ge", "Si", "Ge", "Si", "Ge", "Si", "Ge", "Si", "Ge", "Si", "Ge", "Si", "Ge"], "cell": [[11.1062, -8.3296, -8.3296], [11.1062, -8.3296, 8.3296], [-11.1062, -8.3296, 8.3296]], "positions": [[22.79, -6.14, -1.83], [15.29, -9.69, -1.37], [19.43, -11.12, 2.8], [15.3, -12.49, 1.35], [19.43, -13.91, 5.54], [15.18, -15.24, 4.19], [22.21, -11.15, 5.6], [18.03, -12.52, 4.16], [19.43, -16.66, 8.31], [15.08, -17.87, 7.02], [13.9, -5.57, -2.76], [9.72, -6.97, -4.19], [13.9, -8.29, 0.0], [9.72, -9.72, -1.4], [16.68, -5.55, 0.01], [12.49, -6.94, -1.39], [13.92, -11.05, 2.67], [9.7, -12.48, 1.35], [16.66, -8.32, 2.79], [12.49, -9.68, 1.34], [13.73, -13.78, 5.51], [9.61, -15.29, 4.0], [16.63, -11.14, 5.55], [12.51, -12.38, 4.01], [19.4, -8.34, 5.59], [15.27, -9.72, 4.16], [13.72, -16.51, 8.67], [9.77, -18.02, 6.92], [16.63, -13.9, 8.34], [11.93, -14.73, 8.75], [19.41, -11.14, 8.31], [15.22, -12.52, 6.94], [13.9, -19.5, 11.18], [9.73, -20.81, 9.73], [11.11, -5.55, 0.0], [6.92, -6.94, -1.39], [8.32, -11.1, 2.74], [4.13, -12.49, 1.37], [11.11, -8.29, 2.73], [6.93, -9.71, 1.38], [13.88, -5.53, 2.8], [9.71, -6.93, 1.37], [8.25, -13.89, 5.4], [4.17, -15.28, 4.16], [11.12, -11.03, 5.41], [6.88, -12.47, 4.09], [13.87, -8.34, 5.54], [9.7, -9.66, 4.1], [16.66, -5.53, 5.53], [12.49, -6.94, 4.16], [9.85, -15.39, 9.81], [6.95, -15.23, 6.91], [13.87, -11.13, 8.33], [9.89, -12.66, 6.61], [16.61, -8.34, 8.3], [12.48, -9.74, 6.92], [11.07, -16.76, 11.25], [6.94, -18.04, 9.75], [13.99, -13.86, 11.26], [8.38, -16.63, 8.36], [5.62, -8.35, 2.85], [1.37, -9.81, 1.54], [8.33, -5.55, 2.78], [4.25, -6.93, 1.54], [11.1, -2.74, 2.79], [6.92, -4.18, 1.39], [5.57, -11.12, 5.57], [1.39, -12.53, 4.21], [8.36, -8.33, 5.58], [4.18, -9.73, 4.2], [11.1, -5.55, 5.56], [6.98, -6.94, 4.22], [8.52, -11.3, 8.25], [4.17, -12.5, 6.96], [11.12, -8.35, 8.34], [7.06, -9.82, 6.95], [13.87, -5.55, 8.3], [9.74, -6.94, 6.97], [8.45, -13.94, 11.07], [4.17, -15.25, 9.74], [11.14, -11.18, 11.1], [7.04, -12.54, 9.7], [13.88, -8.34, 11.11], [9.75, -9.79, 9.7], [11.11, -13.88, 13.9], [6.98, -15.26, 12.48], [5.55, -2.78, 2.79], [1.52, -4.26, 1.45], [8.26, -0.03, 2.67], [4.15, -1.4, 1.39], [2.79, -8.34, 5.58], [-1.43, -9.78, 4.27], [5.62, -5.55, 5.62], [1.4, -6.96, 4.21], [8.36, -2.76, 5.55], [4.24, -4.14, 4.28], [2.78, -11.11, 8.34], [-1.4, -12.53, 6.94], [5.63, -8.4, 8.33], [1.39, -9.72, 6.96], [8.35, -5.56, 8.37], [4.22, -6.98, 6.96], [11.13, -2.76, 8.34], [7.0, -4.15, 6.97], [5.61, -11.13, 11.09], [1.38, -12.47, 9.73], [8.34, -8.38, 11.09], [4.2, -9.74, 9.72], [11.12, -5.56, 11.11], [6.94, -6.96, 9.74], [8.31, -11.09, 13.88], [4.16, -12.44, 12.5], [11.12, -8.35, 13.87], [6.9, -9.7, 12.52], [8.28, -13.84, 16.64], [4.15, -15.27, 15.23], [5.52, 2.77, 2.73], [1.4, 1.38, 1.39], [2.8, -2.76, 5.59], [-1.38, -4.17, 4.18], [5.57, 0.01, 5.55], [1.41, -1.42, 4.15], [-0.02, -8.33, 8.32], [-4.21, -9.74, 6.95], [2.81, -5.57, 8.32], [-1.42, -6.92, 6.95], [5.59, -2.76, 8.32], [1.41, -4.17, 6.95], [2.78, -8.33, 11.08], [-1.41, -9.74, 9.68], [5.52, -5.57, 11.12], [1.39, -6.94, 9.69], [2.74, -11.03, 13.9], [-1.38, -12.49, 12.49], [5.47, -8.29, 13.91], [1.36, -9.63, 12.51], [5.45, -11.01, 16.66], [1.38, -12.48, 15.26], [0.0, -2.77, 8.31], [-4.24, -4.1, 6.94], [-0.01, -5.54, 11.05], [-4.22, -6.94, 9.65], [-0.09, -8.18, 13.83], [-4.16, -9.71, 12.48]]}}, "notes_on_the_results": {"doubts": ["At 39.1 eV the interstitial went so far that it ends nearer a periodic image of its vacancy than the vacancy itself.", "At 24.8 eV a site of Ge is filled only by an atom of Si that is 0.50 bonds from it, and could also be called empty, so the threshold for a vacancy may rest on our rule for an empty site."]}, "run_times": ["r²SCAN relaxation of the crystal's own cell in VASP (2 atoms): 33 s on 16 vCPUs (AMD EPYC).", "r²SCAN relaxation in VASP (144 atoms): 229 s on 32 vCPUs (AMD EPYC).", "a leg of a r²SCAN trajectory in VASP, 32 runs (144 atoms): 181 to 3,746 s each on 32 vCPUs (AMD EPYC, Intel Xeon).", "r²SCAN relaxation after a trajectory, in VASP, 7 runs (144 atoms): 266 to 2,424 s each on 32 vCPUs (AMD EPYC, Intel Xeon).", "single points in VASP (r²SCAN, PBEsol, RPBE), 3 runs (144 atoms): 121 to 167 s each on 32 vCPUs (AMD EPYC).", "single point in VASP (r²SCAN), 4 runs (144 atoms): 172 to 291 s each on 32 vCPUs (AMD EPYC).", "single points in VASP (r²SCAN, HSE06), 3 runs (144 atoms): 1,211 to 1,446 s each on 32 vCPUs (AMD EPYC).", "r²SCAN single point in VASP, with Bader's charges by critic2 (144 atoms): 173 s on 32 vCPUs (AMD EPYC)."]}